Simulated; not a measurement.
{"material": "LuNi4B", "structure_type": "space group P6/mmm", "space_group": "P6/mmm (191)", "method": "Plane-wave PAW DFT, on a perfect, fully ordered crystal. r²SCAN, PBEsol and RPBE each relaxed it at 0 K within its space group, and searched its primitive cell for a lower electronic or magnetic state. Each keeps its own lattice. The main method is r²SCAN, whose lattice and moments any further method takes, with no such search. Spin–orbit coupling is left out unless it's named. The linearised Boltzmann equation was solved with harmonic phonons and their couplings from density-functional perturbation theory. It leaves out thermal expansion, anharmonicity, defects, and scattering by other electrons or by spins. A mean resistivity is that of the mean conductivity. A mean free path is the Fermi surface's ρλ over the resistivity, unless it's weighted by the current.", "lab_check": "This method missed its lab check. At room temperature the main method differed from the measured phonon-limited resistivities of 10 compounds by a factor of 1.6 on average (7 too low). Studies of one compound can differ by 70%. It differed from 16 less certain values, most of which include defects' resistance, by a factor of 1.9 on average (15 too low).", "conventional_cell_by_method": {"r²SCAN": {"a_A": 4.8844, "c_A": 6.8639}, "PBEsol": {"a_A": 4.8594, "c_A": 6.8579}, "RPBE": {"a_A": 4.9858, "c_A": 6.9951}}, "primitive_cell_in_r²SCAN": {"vectors_A": [[4.8844, 0.0, 0.0], [-2.4422, 4.23, 0.0], [0.0, 0.0, 6.8639]], "fractional_sites": [["Lu", 0.0, 0.0, 0.0], ["Lu", 0.0, 0.0, 0.5], ["Ni", 0.3333, 0.6667, 0.0], ["Ni", 0.6667, 0.3333, 0.0], ["Ni", 0.5, 0.0, 0.2907], ["Ni", 0.0, 0.5, 0.2907], ["Ni", 0.5, 0.5, 0.2907], ["Ni", 0.0, 0.5, 0.7093], ["Ni", 0.5, 0.0, 0.7093], ["Ni", 0.5, 0.5, 0.7093], ["B", 0.3333, 0.6667, 0.5], ["B", 0.6667, 0.3333, 0.5]]}, "by_method": {"r²SCAN": {"resistivity_uohm_cm": {"295 K": {"along a": 26.2, "along c": 10.1, "mean": 17.1}, "373 K": {"along a": 34.2, "along c": 13.1, "mean": 22.3}, "673 K": {"along a": 64.1, "along c": 25.3, "mean": 42.4}}, "at_295_K": {"mean_free_path_nm": {"along a": 8.48, "along c": 8.87}, "current_weighted_mean_free_path_nm": {"along a": 9.98, "along c": 9.64}}, "on_the_0_K_Fermi_surface": {"electron_phonon_coupling": 0.24, "transport_coupling": {"along a": 0.226, "along c": 0.243}, "log_mean_phonon_meV": 18.1, "squared_plasma_energy_eV2": {"along a": 9.16, "along c": 25.4}}}, "PBEsol": {"resistivity_uohm_cm": {"295 K": {"along a": 26.3, "along c": 9.8, "mean": 16.8}, "373 K": {"along a": 34.3, "along c": 12.9, "mean": 22.1}, "673 K": {"along a": 64.7, "along c": 24.9, "mean": 42.2}}, "at_295_K": {"mean_free_path_nm": {"along a": 8.32, "along c": 9.01}, "current_weighted_mean_free_path_nm": {"along a": 9.74, "along c": 9.77}}, "on_the_0_K_Fermi_surface": {"electron_phonon_coupling": 0.228, "transport_coupling": {"along a": 0.217, "along c": 0.233}, "log_mean_phonon_meV": 18.2, "squared_plasma_energy_eV2": {"along a": 8.91, "along c": 25.1}}}, "RPBE": {"resistivity_uohm_cm": {"295 K": {"along a": 27.1, "along c": 10.4, "mean": 17.7}, "373 K": {"along a": 35.2, "along c": 13.7, "mean": 23.1}, "673 K": {"along a": 66.4, "along c": 26.7, "mean": 44.3}}, "at_295_K": {"mean_free_path_nm": {"along a": 8.65, "along c": 9.03}, "current_weighted_mean_free_path_nm": {"along a": 10.2, "along c": 9.8}}, "on_the_0_K_Fermi_surface": {"electron_phonon_coupling": 0.21, "transport_coupling": {"along a": 0.197, "along c": 0.212}, "log_mean_phonon_meV": 17.4, "squared_plasma_energy_eV2": {"along a": 7.84, "along c": 22.1}}}, "r²SCAN with spin–orbit coupling": {"resistivity_uohm_cm": {"295 K": {"along a": 27.3, "along c": 10.2, "mean": 17.6}, "373 K": {"along a": 35.6, "along c": 13.4, "mean": 22.9}, "673 K": {"along a": 66.5, "along c": 25.8, "mean": 43.6}}, "at_295_K": {"mean_free_path_nm": {"along a": 8.34, "along c": 8.73}, "current_weighted_mean_free_path_nm": {"along a": 9.88, "along c": 9.51}}, "on_the_0_K_Fermi_surface": {"electron_phonon_coupling": 0.24, "transport_coupling": {"along a": 0.226, "along c": 0.243}, "log_mean_phonon_meV": 18.1, "squared_plasma_energy_eV2": {"along a": 8.79, "along c": 25.0}}}}, "mean_resistivity_at_295_K": {"range_across_methods_as_percent_of_their_mean": 5.0, "over_copper's_in_the_same_functional": {"r²SCAN": 10.3, "PBEsol": 10.4, "RPBE": 9.49, "r²SCAN with spin–orbit coupling": 10.6}}, "convergence_in_r²SCAN_at_295_K": {"meshes": {"electrons": [15, 15, 8], "phonons": [3, 3, 2], "scattering": [16, 16, 8]}, "compared_with": "only a scattering mesh of half the divisions", "largest_change_of_the_resistivity_along_an_axis_percent": -0.6}, "run_times": ["r²SCAN relaxation of the crystal, with a search for lower electronic states, in the DFT code (12 atoms): 290 s on 32 vCPUs (AMD EPYC 9755).", "PBEsol relaxation of the crystal, with a search for lower electronic states, in the DFT code (12 atoms): 77 s on 32 vCPUs (Intel Xeon).", "RPBE relaxation of the crystal, with a search for lower electronic states, in the DFT code (12 atoms): 111 s on 32 vCPUs (AMD EPYC 9755).", "r²SCAN phonons and phonon-limited resistivity, in the DFT code, 2 runs (12 atoms): 124 to 238 s each on one H100.", "PBEsol phonons and phonon-limited resistivity, in the DFT code, 2 runs (12 atoms): 1,992 to 4,261 s each on 32 vCPUs (AMD EPYC 9755, Intel Xeon).", "RPBE phonons and phonon-limited resistivity, in the DFT code, 2 runs (12 atoms): 115 to 219 s each on one H100.", "r²SCAN with spin–orbit coupling phonons and phonon-limited resistivity, in the DFT code (12 atoms): 29,807 s on 32 vCPUs (Intel Xeon).", "r²SCAN with spin–orbit coupling phonons and phonon-limited resistivity, in the DFT code (12 atoms): 559 s on one H100."]}